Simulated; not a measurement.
{"formula": "CuGaO2", "space_group": "R-3m", "property": "Bader charges", "method": {"name": "r²SCAN, with Bader's analysis of the density", "program": "our DFT code", "known_error": "In our tests on over 100 crystals, our DFT code's and VASP's mean charges of an element differed by 0.01 e in the median, and by about 0.3 e at most, in perchlorates, where our DFT code's match a calculation with all the electrons."}, "notes": ["A Bader charge is not an oxidation state: in a salt it's usually smaller, and in an alloy it also counts how the atoms share the space.", "Our own script averages the atoms' charges, and gives any maximum of the density on a bond between two like atoms of a non-metal or metalloid to those atoms.", "The remaining notes are on the crystal's structure and ground state.", "r²SCAN puts Cu's and Ag's filled d levels too high, so such a compound's gap is typically 0.8 to 1.5 eV too narrow, and can close."], "structure": {"cell": {"a": 2.966, "c": 17.148}, "sites": [["Cu", "3a", 0, 0, 0], ["Ga", "3b", 0, 0, 0.5], ["O", "6c", 0, 0, 0.1079]], "relaxed_in": "r²SCAN", "starting_structure": "a calculated one from the Materials Project"}, "values": {"mean_charges_e": {"Cu": 0.58, "Ga": 1.99, "O": -1.29}, "mean_basin_volumes_Å3": {"Cu": 14.2, "Ga": 6.9, "O": 11.2}}, "ground_state": {"method": "r²SCAN", "program": "our DFT code", "energy_above_hull_meV_per_atom": 0, "magnetic_order": "none"}, "run_times": {"this_property": ["Our DFT code, r²SCAN single point with Bader charges (4 atoms, 1,323 k-points): 4 s on 4 vCPUs (AMD EPYC)."]}}